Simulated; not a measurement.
{"formula": "Tl2CuAuSe4", "space_group": "I-4", "property": "band gap", "method": {"name": "HSE06, without phonons or spin–orbit coupling, but for the values that name the coupling", "program": "dft", "known_error": "In our tests HSE06 closed several narrow gaps, of up to 0.3 eV, and an optical one of 0.75 eV. A zero can also be false where the real crystal has a lower symmetry."}, "notes": ["The calculation keeps the crystal's symmetry, so it could miss a gap that needs orbitals or charges to order, or atoms to pair.", "The remaining notes are on the crystal's structure and ground state.", "r²SCAN+rVV10 puts Cu's and Ag's filled d levels too high, so such a compound's gap is typically 0.6 to 1.1 eV too narrow, and can close."], "structure": {"cell": {"a": 5.951, "c": 12.099}, "sites": [["Tl", "2a", 0, 0, 0], ["Tl", "2c", 0, 0.5, 0.25], ["Cu", "2b", 0, 0, 0.5], ["Au", "2d", 0, 0.5, 0.75], ["Se", "8g", 0.2175, 0.2355, 0.6189]], "relaxed_in": "r²SCAN+rVV10", "starting_structure": "a calculated one from the Open Quantum Materials Database"}, "values": {"band_gap_eV": 0.0, "band_gap_with_spin_orbit_eV": 0.0}, "ground_state": {"method": "r²SCAN+rVV10", "program": "dft", "energy_above_hull_meV_per_atom": 88, "band_gap_eV": 0.0, "band_gap_with_spin_orbit_eV": 0.0, "magnetic_order": "none"}, "notes_on_the_results": {"notes": ["The bands touch, cross or nearly do, so any gap is under 0.05 eV.", "The band edges aren't followed once the gap has closed, so how far the bands overlap or have crossed is unknown.", "When HSE06 is made self-consistent with spin–orbit coupling, any gap is still under 0.05 eV."]}, "run_times": {"this_property": ["HSE06 single point with band energies (8 atoms, 75 k-points, bands at 3 k-points): 30 s on 16 vCPUs (Intel Xeon).", "HSE06 single point (8 atoms, 75 k-points): 29 s on 16 vCPUs (Intel Xeon).", "HSE06+SOC single point with band energies (8 atoms, 75 k-points, bands at 2 k-points): 3.0 min on 32 vCPUs (Intel Xeon).", "Together these used 1.9 vCPU-hours."]}}